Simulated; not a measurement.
{"defect": "a vacancy of O", "place": "9.1 Å from the electrode's outer plane at interface 2, in the monoclinic HfO₂", "stack": "monoclinic HfO₂(010) between W(110) electrodes with 5.6 more O per nm²", "series": ["A vacancy of O (3-fold in the interior), in a stack of monoclinic HfO₂(010) between W(110) electrodes with 5.6 more O per nm², by its depth", "A vacancy of O in the middle of the oxide, for monoclinic HfO₂ between electrodes, by the electrode"], "model": "The clean cell has 255 atoms and an area of 107 Å², with sides of 10.6 and 10.2 Å. It repeats the electrode and the oxide with no vacuum, so it's a shorted capacitor with two interfaces, whose outer planes of metal are 21.5 Å apart. The electrode is 5 atomic planes of bcc W(110). It's strained by +1.9% and −1.6% in the plane, to fit the oxide, which has r²SCAN's lattice. The oxide has 6 O atoms beyond its formula for each interface. From interface 1 to 2, its planes of 8 cations have 14, 16, 16, 16, 16, 16, 16 and 14 O atoms before, between and after them. The learned potential PET-MAD annealed its faces from 2200 K, with springs that kept the electrode whole and the layers from mixing. r²SCAN took the lowest of 3 such stacks, tried 28 local disturbances on it (none of the last round lowered it by over 0.06 eV), and relaxed its atoms and period. It is one model, and a real interface has many structures.", "method": "Plane-wave PAW DFT, with waves that fade out about a cutoff of 510 eV and end at 561, a shifted 2×2×1 k-mesh and 0.2 eV of Gaussian smearing, extrapolated to none. The meta-GGA r²SCAN and the screened hybrid HSE06 each relaxed all the atoms, and the meta-GGA LAK is a single point on r²SCAN's structures. Each functional's last run had a search for lower electronic states, and a free spin unless a note says otherwise. A hybrid gives the oxide the widest gap of these, and is the least suited to the metal. The learned potential PET-MAD relaxed 9 starts at this site. r²SCAN relaxed 1 of the resulting forms and the unrelaxed site, and then the lowest with its ions moved as for a higher and a lower charge. HSE06 began from r²SCAN's lowest, from any near rival of another charge, from the unrelaxed site, and with those moves if a level lay near the Fermi level. Before r²SCAN's lowest form was chosen, another learned potential relaxed 64 distortions of the best so far, which gave no new form to try. The lattice is the clean stack's. Every formation energy includes r²SCAN's step to a 4×4×1 mesh, which is −0.02 eV. The oxide's band edges are its bulk's in the same functional, lined up by the potential at its inner atoms. The cell is neutral, so any charge on the defect comes from the electrodes, whose Fermi level sets it. Every value is for this cell's 9.4 × 10¹³ defects per cm², with no correction to a lone defect. Inside the oxide that density favours smaller charges, lowers a positive defect's levels and raises a negative one's. No value has vibrations or temperature.", "known_errors": "Against 10 measured barriers for electrons, in stacks with stoichiometric interfaces, HSE06 was 1.34 eV off on average (42% of their size), mostly too low. That failed our check, as it did no better between like cases than predicting no change. Against 8 measured barriers for electrons, in stacks with oxidised interfaces, HSE06 was 0.80 eV off on average (25% of their size), mostly too low. That failed our check, as it did no better between like cases than predicting no change. A defect's shift of the barrier had the measured sign in 9 of 9 cases in HSE06, as a median over sites, though 7 of those medians were under 0.1 eV. No formation energy or size of a shift was checked. Where this model's barriers differ from a real gate's, a defect inside the oxide can take another charge there, and its energy differs by about its charge times that. In r²SCAN, doubling the cell's area (at one k-point) lowered the formation energies of charged defects inside the oxide by 0.07 to 0.21 eV in HfO₂ (four cases, averaging 3.5% of their mean size) and by 0.4 to 0.5 eV in SiO₂ (three, 23%). It moved two in amorphous Al₂O₃ by −0.1 and +0.7 eV, the second of which had rebuilt the small cell's glass, and two at an interface by up to 0.06 eV. A harder search, from other random starts, agreed within 0.02 eV in 22 of 23 sampled cases, and lowered one O vacancy in a glass by 1.4 eV (23%). Both used only PET-MAD. Further starts from another learned potential lowered 5 of 50 cases by over 0.1 eV, by a median of 0.4 eV (19%) and up to 4.8, and the method says whether this case had those. No search annealed, so a lower form can still be missed, above all in a glass.", "notes": ["In HSE06 charge 0 is only 0.07 eV higher.", "In LAK charge 0 is as low, within 0.01 eV.", "In r²SCAN charge 0 is only 0.06 eV higher."], "conventions": "A formation energy exchanges atoms with O₂ molecules. Edges and peaks count from the Fermi level, and the near atoms' places from the defect, with z rising through the oxide from interface 1 to 2. The barrier runs from the Fermi level to the oxide's conduction edge, and HSE06's is for its own relaxed stack. The bands' shift fades towards a far electrode because the two are shorted. A peak is one in the density of Kohn–Sham states on the oxide's atoms near the defect, between −5 and +2.8 eV, and isn't a charge transition level. An orbital of both spins that lay wholly on those atoms would count as two states. The defect's charge state counts from the clean site, and is inferred from the count of electrons, the spin and the electrode's gain of Bader electrons, where those agree. Other charge states are given if they were found within 0.7 eV in r²SCAN, or 0.35 in HSE06. The electrode's gain is a tenth to four fifths of the charge, since the oxide's polarisation offsets part of it, and its outer layer can take part. The energy of moving this site's O atom elsewhere is the vacancy's formation energy plus that of the O in its new place, in a separate cell with r²SCAN's structure, so the two don't interact. A negative scavenging energy means that the electrode's interior would take it. An O that is added at the interface often takes another's site and pushes that one along it or into the oxide, so its energy depends on this model's structure.", "the_site_in_the_clean_stack_in_r²SCAN": [{"atom": "O178", "bonds_angstrom": ["Hf 2.03", "Hf 2.06", "Hf 2.14"], "bader_charge": -1.34}], "formation_energy_eV": {"HSE06": 6.5, "LAK": 6.76, "r²SCAN": 6.79}, "inferred_charge_state": {"HSE06": "+1", "LAK": "+1", "r²SCAN": "+1"}, "other_charge_states_found_eV_higher": {"HSE06": {"0": 0.07}, "LAK": {"0": 0.0}, "r²SCAN": {"0": 0.06}}, "scavenging_energies_eV": {"between the electrode's inner atoms": {"HSE06": 7.05, "LAK": 7.41, "r²SCAN": 6.95}}, "moving_its_O_to_the_nearer_interface_eV": {"HSE06": 2.84, "LAK": 2.92, "r²SCAN": 2.92}, "electron_barrier_of_the_clean_interface_eV": {"HSE06": 1.92, "LAK": 1.65, "r²SCAN": 1.51}, "agreement_of_the_functionals": {"formation_energy": "the same sign in all, with a spread of 0.29 eV, or 4% of its mean size"}, "relaxed_structure": {"HSE06": {"bonds_angstrom": {"Hf162": {"O154": 2.03, "O166": 2.12, "O150": 2.12, "O146": 2.13, "O172": 2.14, "O168": 2.15}, "Hf186": {"O202": 2.02, "O196": 2.06, "O174": 2.11, "O191": 2.13, "O192": 2.17, "O170": 2.25}, "Hf183": {"O167": 2.05, "O191": 2.05, "O195": 2.06, "O168": 2.12, "O198": 2.16, "O173": 2.23}}, "distances_across_the_vacancy_angstrom": {"Hf186–Hf183": {"now": 3.46, "clean": 3.33}, "Hf162–Hf183": {"now": 3.57, "clean": 3.4}, "Hf162–Hf186": {"now": 4.11, "clean": 3.91}}, "largest_move_of_a_host_atom_angstrom": {"within 5 Å": 0.17, "beyond": 0.06}, "near_atoms_angstrom": {"Hf162": [0.95, -1.11, -1.57], "Hf186": [0.02, 1.82, 1.17], "Hf183": [-1.79, -1.09, 0.72], "O168": [-0.51, -2.27, -0.49], "O191": [-1.67, 0.67, 1.76], "O166": [2.54, 0.02, -0.74], "O167": [-2.62, -0.01, -0.81], "O154": [0.86, 0.68, -2.52], "O202": [0.96, 0.66, 2.52], "O198": [-0.35, -1.89, 2.12], "O174": [1.27, 2.61, -0.34], "O170": [-1.35, 2.59, -0.44], "O172": [2.13, -2.45, -0.39], "Hf184": [0.85, -3.31, 1.09], "O150": [-0.37, -1.94, -3.0], "O194": [2.29, -1.91, 2.14], "Hf158": [2.63, 1.73, -1.89], "O196": [-1.21, 3.15, 2.16], "O173": [-3.17, -2.45, -0.37], "O192": [1.43, 3.12, 2.2], "O195": [-3.03, -1.92, 2.14], "O146": [2.26, -1.92, -3.03]}}, "r²SCAN": {"bonds_angstrom": {"Hf162": {"O154": 2.03, "O150": 2.12, "O166": 2.12, "O146": 2.13, "O172": 2.14, "O168": 2.16}, "Hf186": {"O202": 2.01, "O196": 2.06, "O174": 2.11, "O191": 2.13, "O192": 2.18, "O170": 2.24}, "Hf183": {"O167": 2.05, "O191": 2.05, "O195": 2.06, "O168": 2.12, "O198": 2.16, "O173": 2.23}}, "distances_across_the_vacancy_angstrom": {"Hf186–Hf183": {"now": 3.45, "clean": 3.33}, "Hf162–Hf183": {"now": 3.56, "clean": 3.4}, "Hf162–Hf186": {"now": 4.1, "clean": 3.91}}, "largest_move_of_a_host_atom_angstrom": {"within 5 Å": 0.17, "beyond": 0.06}}}, "other_minima_without_the_electronic_search": {"HSE06": [{"eV_higher": 0.07}], "r²SCAN": [{"eV_higher": 0.06}]}, "electrons": {"HSE06": {"oxide_edges_nearest_the_defect_in_the_clean_stack_eV": {"valence": -3.96, "conduction": 1.72}, "those_edges_as_the_layer_of_defects_shifts_them_eV": {"valence": -4.3, "conduction": 1.38}, "peaks_that_it_adds_in_that_gap": [{"eV": -1.35, "state": "filled", "states_on_the_near_atoms": 0.9, "mostly_on": ["Hf186", "Hf162", "Hf183"]}, {"eV": 0.78, "state": "empty", "states_on_the_near_atoms": 0.8, "mostly_on": ["Hf186", "Hf162", "Hf183"]}], "bader_electrons_gained_by_the_electrode": 0.4, "bader_charges": {"Hf162": 2.6, "Hf186": 2.51, "Hf183": 2.53}, "their_changes_from_the_clean_stack": {"Hf162": -0.17, "Hf186": -0.26, "Hf183": -0.24}, "spin_on_the_near_atoms_muB": 0.89, "shift_of_the_oxide's_bands_eV_by_distance_from_that_interface": {"4 Å": -0.15, "7 Å": -0.31, "11 Å": -0.33, "15 Å": -0.23, "18 Å": -0.11}}, "LAK": {"oxide_edges_nearest_the_defect_in_the_clean_stack_eV": {"valence": -3.34, "conduction": 1.46}, "those_edges_as_the_layer_of_defects_shifts_them_eV": {"valence": -3.67, "conduction": 1.14}, "peaks_that_it_adds_in_that_gap": [{"eV": -1.26, "state": "filled", "states_on_the_near_atoms": 0.9, "mostly_on": ["Hf186", "Hf162", "Hf183"]}, {"eV": 0.39, "state": "empty", "states_on_the_near_atoms": 0.9, "mostly_on": ["Hf186", "Hf162", "Hf183"]}], "bader_electrons_gained_by_the_electrode": 0.42, "bader_charges": {"Hf162": 2.59, "Hf186": 2.5, "Hf183": 2.55}, "their_changes_from_the_clean_stack": {"Hf162": -0.19, "Hf186": -0.28, "Hf183": -0.23}, "spin_on_the_near_atoms_muB": 0.88, "shift_of_the_oxide's_bands_eV_by_distance_from_that_interface": {"4 Å": -0.15, "7 Å": -0.3, "11 Å": -0.31, "15 Å": -0.22, "18 Å": -0.1}}, "r²SCAN": {"oxide_edges_nearest_the_defect_in_the_clean_stack_eV": {"valence": -3.24, "conduction": 1.34}, "those_edges_as_the_layer_of_defects_shifts_them_eV": {"valence": -3.56, "conduction": 1.02}, "peaks_that_it_adds_in_that_gap": [{"eV": -1.1, "state": "filled", "states_on_the_near_atoms": 0.9, "mostly_on": ["Hf186", "Hf162", "Hf183"]}, {"eV": 0.44, "state": "empty", "states_on_the_near_atoms": 0.8, "mostly_on": ["Hf186", "Hf162", "Hf183"]}], "bader_electrons_gained_by_the_electrode": 0.4, "bader_charges": {"Hf162": 2.55, "Hf186": 2.46, "Hf183": 2.5}, "their_changes_from_the_clean_stack": {"Hf162": -0.18, "Hf186": -0.26, "Hf183": -0.23}, "spin_on_the_near_atoms_muB": 0.88, "shift_of_the_oxide's_bands_eV_by_distance_from_that_interface": {"4 Å": -0.15, "7 Å": -0.29, "11 Å": -0.31, "15 Å": -0.21, "18 Å": -0.1}}}, "run_times": ["search of the defect's forms with the learned potential PET-MAD, 3 runs (254 to 256 atoms): 123 to 330 s each on 16 vCPUs (AMD EPYC).", "relaxation with r²SCAN, 15 runs (255 to 256 atoms): 265 to 829 s each on 16 vCPUs (AMD EPYC, Intel Xeon).", "single point with r²SCAN, 8 runs (254 to 256 atoms): 250 to 1,492 s each on 32 vCPUs (AMD EPYC, Intel Xeon).", "relaxation with r²SCAN, 4 runs (254 atoms): 389 to 901 s each on 32 vCPUs (AMD EPYC).", "relaxations with a learned potential, and not DFT, 3 runs (254 to 256 atoms): 8 to 15 s each on one shared H100.", "single point with r²SCAN (254 atoms): 90 s on one H200.", "single point with HSE06, 6 runs (254 to 256 atoms): 220 to 299 s each on one H200.", "relaxation with HSE06, 6 runs (254 to 255 atoms): 44 to 227 s each on one H200.", "single point with LAK, 5 runs (254 to 256 atoms): 1,233 to 3,878 s each on 32 vCPUs (AMD EPYC, Intel Xeon).", "survey of an interstitial's places with the learned potential PET-MAD, 2 runs (256 atoms): 121 to 137 s each on 16 vCPUs (AMD EPYC, Intel Xeon).", "single point with PBEsol, 3 runs (255 to 256 atoms): 559 to 1,562 s each on 32 vCPUs (AMD EPYC, Intel Xeon)."]}